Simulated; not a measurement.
{"formula": "La2ZnTiO6", "space_group": "R-3", "property": "Bader charges", "method": {"name": "r²SCAN, with Bader's analysis of the density", "program": "our DFT code", "known_error": "In our tests on over 100 crystals, our DFT code's and VASP's mean charges of an element differed by 0.01 e in the median, and by about 0.3 e at most, in perchlorates, where our DFT code's match a calculation with all the electrons."}, "notes": ["A Bader charge is not an oxidation state: in a salt it's usually smaller, and in an alloy it also counts how the atoms share the space.", "Our own script averages the atoms' charges, and gives any maximum of the density on a bond between two like atoms of a non-metal or metalloid to those atoms.", "The remaining notes are on the crystal's structure and ground state.", "In a wide-gap oxide of Ti, V, Nb, Ta, Mo or W, the gap in r²SCAN is typically 0 to 15% below the measured edge of absorption, by our tests."], "structure": {"cell": {"a": 5.623, "c": 13.456}, "sites": [["La", "6c", 0, 0, 0.2498], ["Zn", "3a", 0, 0, 0], ["Ti", "3b", 0, 0, 0.5], ["O", "18f", 0.0134, 0.432, 0.2485]], "relaxed_in": "r²SCAN", "starting_structure": "a calculated one from the Alexandria database"}, "values": {"mean_charges_e": {"La": 2.15, "Zn": 1.37, "Ti": 2.31, "O": -1.33}, "mean_basin_volumes_Å3": {"La": 17.7, "Zn": 8.2, "Ti": 6.6, "O": 12.1}}, "ground_state": {"method": "r²SCAN", "program": "our DFT code", "energy_above_hull_meV_per_atom": 10, "magnetic_order": "none"}, "notes_on_the_results": {"notes": ["The remaining notes are on the crystal's structure and ground state.", "The crystal lies 10 meV per atom above another structure of this formula, a measured one (COD 2100561) in space group P2_1/c."]}, "run_times": {"this_property": ["Our DFT code, r²SCAN single point with Bader charges (10 atoms, 7×7×7 k-mesh): 13 s on 4 vCPUs (AMD EPYC)."]}}